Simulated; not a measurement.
{"formula": "YbCd6", "space_group": "I23", "property": "relaxed structure and ground state", "method": {"name": "PBE+D3", "program": "dft", "in_general": "The crystal is relaxed with density functional theory in a plane-wave PAW code, using PBE+D3, with spin. That is PBE, a GGA functional, with the D3(BJ) correction for dispersion forces. DFT starts from a learned potential's guess (PET-MAD or PET-OMat) where that lies near the starting structure, and from the starting structure too where the guess goes far. A few collinear magnetic orders are tried wherever a moment survives, and the relaxation keeps the starting symmetry unless such an order lowers it. All this is at 0 K, for perfectly ordered crystals, without zero-point energy, spin–orbit coupling or a Hubbard U.", "caveats": ["In the real crystal, the Cd₄ tetrahedron at the centre of each cluster takes several orientations at random. Here they all have the same idealised one, with corners on the threefold axes."]}, "notes": ["Yb's 4f electrons are in the valence. Functionals often place such levels poorly, and we haven't tested PBE+D3 on them."], "values": {"volume_Å3_per_atom": 22.18, "density_g_per_cm3": 9.06, "formation_energy_eV_per_atom": -0.203, "band_gap_eV": 0.0, "magnetic_order": "none"}, "structure": {"cell": {"a": 15.504}, "sites": [["Yb", "24f", -0.0017, 0.1876, 0.3005], ["Cd", "24f", -0.0003, 0.2386, 0.093], ["Cd", "8c", 0.434, 0.434, 0.434], ["Cd", "24f", 0.2004, 0.1177, 0.3394], ["Cd", "8c", 0.1569, 0.1569, 0.1569], ["Cd", "24f", -0.0013, 0.4046, 0.344], ["Cd", "12d", 0.4062, 0, 0], ["Cd", "8c", 0.8278, 0.8278, 0.8278], ["Cd", "24f", 0.7996, 0.8843, 0.6545], ["Cd", "12e", 0.1871, 0, 0.5]], "relaxed_in": "PBE+D3", "starting_structure": "one of 1971 from the Crystallography Open Database, in which we moved one misplaced Cd site", "before_relaxation": {"space_group": "I23", "cell": {"a": 15.638}, "sites": [["Yb", "24f", 0, 0.1879, 0.3014], ["Cd", "24f", 0, 0.2305, 0.0914], ["Cd", "8c", 0.43, 0.43, 0.43], ["Cd", "24f", 0.201, 0.114, 0.3434], ["Cd", "8c", 0.1645, 0.1645, 0.1645], ["Cd", "24f", 0, 0.4055, 0.3488], ["Cd", "12d", 0.4065, 0, 0], ["Cd", "8c", 0.8355, 0.8355, 0.8355], ["Cd", "24f", 0.799, 0.886, 0.6566], ["Cd", "12e", 0.1956, 0, 0.5]]}}, "notes_on_the_results": {"notes": ["Relaxed YbCd₆: space group I23, 84 atoms in the primitive cell, 22.18 Å³ per atom, 9.06 g/cm³", "Neighbours: Yb has 16 Cd at 3.25 to 3.65 Å. Cd1, Cd7 and Cd8 have 7 Cd at 2.85 to 3.11 Å and 3 Yb at 3.25 to 3.40 Å. Cd2 has 7 Cd (1 at 2.85 and 6 at 2.89 Å). Cd3 has 7 Cd at 2.93 to 3.09 Å and 3 Yb (1 at 3.27 and 2 at 3.37 Å). Cd4 has 6 Cd (3 at 2.92 and 3 at 2.97 Å) and 3 Yb at 3.35 Å. Cd5 has 9 Cd at 2.81 to 3.20 Å and 3 Yb (1 at 3.43, 1 at 3.46 and 1 at 3.47 Å) [icosahedron]. Cd6 has 9 Cd at 2.91 to 3.24 Å and 2 Yb at 3.34 Å. Cd9 has 10 Cd at 2.81 to 3.24 Å and 2 Yb at 3.65 Å [icosahedron].", "DFT ends in this structure both from the starting structure and from a learned potential's guess.", "Formation energy: −0.203 eV per atom, from fcc Yb (space group Fm-3m) and hcp Cd (space group P6_3/mmc).", "Magnetism: no moments. No lower state came from starting with parallel spins.", "Band gap (PBE+D3): none, so it is a metal. The density of states at the Fermi level, averaged over about 0.1 eV, is 0.52 per eV per atom."]}, "run_times": {"this_calculation": ["The learned potential PET-MAD, first guess at the structure, which DFT may not use (84 atoms): 17 s on 4 vCPUs (AMD EPYC).", "PBE+D3 single point, 5 runs (84 atoms): from 1.7 min (3×3×3 k-mesh, light settings) to 9.1 min (4×4×4 k-mesh) on 16 vCPUs (AMD EPYC), summing to 26 min.", "PBE+D3 relaxation, 2 runs (84 atoms): 4.1 min (2×2×2 k-mesh, 4 steps) and 12 min (3×3×3 k-mesh, 5 steps) on 16 vCPUs (AMD EPYC).", "PBE+D3 single point with band energies (84 atoms, 3×3×3 k-mesh, bands at 25 k-points): 21 min on 16 vCPUs (AMD EPYC).", "s-dftd3, D3 dispersion energies at several volumes (84 atoms): 2 s on 4 vCPUs (Intel Xeon).", "Together these used 17 vCPU-hours."]}}